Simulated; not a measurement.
{"formula": "Mg2TiO4", "space_group": "P4_122", "property": "point defect", "of": {"defect": "Nb on Ti's site"}, "method": {"name": "HSE06 supercell at one k-point, with the atoms held where r²SCAN left them after a search in PBEsol, and corrected for its size", "program": "VASP 6.6.1, with our DFT code for the band gap and the permittivities, and pydefect 0.10.1 for the correction", "known_error": "Twenty donors' levels were 0.13 eV from measured ones on average, but the eight deeper than 0.1 eV were 0.3 off and the worst 1.2."}, "notes": ["Charges from +1 to −1 were calculated, in a supercell of 112 atoms whose images lie 11.9 Å apart. There, at one mean-value k-point, away from Γ, VASP relaxed eight defect structures with PBEsol, and then, with r²SCAN, the best at each charge that the defect held. A relaxation stops, often at its first step in the second functional, once it is predicted to gain under 4 meV more in the first or 8 meV in the second, and that gain is counted. One that runs out of steps may have up to 50 meV left. The size correction (after Kumagai and Oba) uses a static permittivity of 13.0 to 18.7 by axis.", "Only the nearest neighbours are listed, so longer bonds may be left out.", "In such a compound of Ti, HSE06's gap may be too wide as well as too narrow, and the levels' depths err with it.", "The remaining notes are on the crystal's structure and ground state.", "In a wide-gap oxide of Ti, V, Nb, Ta, Mo or W, the gap in r²SCAN is typically 0 to 15% below the measured edge of absorption, by our tests."], "caution": "Some of these results are doubtful; see the notes after them.", "values": {"host_band_gap_eV": 5.23, "stable_charges": [1, 0], "transition_levels": [{"charges": "+1/0", "above_valence_band_eV": 4.25, "below_conduction_band_eV": 0.98}]}, "structure": {"cell": {"a": 5.978, "c": 8.396}, "sites": [["Mg", "4a", 0, 0.2485, 0], ["Mg", "4c", 0.2521, 0.2521, 0.375], ["Ti", "4b", 0.5, 0.2365, 0], ["O", "8d", 0.0266, 0.2627, 0.7523], ["O", "8d", 0.2607, 0.4831, 0.9834]], "relaxed_in": "r²SCAN", "starting_structure": "a calculated one from the Materials Cloud three-dimensional crystals database, as copied in the data set Massive Atomic Diversity"}, "ground_state": {"method": "r²SCAN", "program": "our DFT code", "energy_above_hull_meV_per_atom": 5, "magnetic_order": "none"}, "notes_on_the_results": {"notes": ["VASP then ran HSE06 on two of the defect's structures and on the perfect cell, with the atoms held. Those are the states that were stable in r²SCAN or might become so, and the hybrid hasn't tested any other charge. The valence-band top is the perfect cell's highest level, moved by r²SCAN's step from its k-point to the true top, and the gap of 5.2 eV is HSE06's by our DFT code.", "As the Fermi level rises through the gap, the defect's charge goes from +1 to 0. (+1/0) lies 4.25 eV above the valence-band top and 0.98 eV below the conduction-band bottom. No negative state was found to be stable in the gap.", "Counting from the valence-band top, the study from r²SCAN's energies, in the same gap, has (+1/0) at 4.26 eV.", "At a charge of +1, it has 6 O at 1.96 to 2.06 Å, where Ti had 6 O at 1.89 to 2.06 Å. At a charge of 0, with one unpaired electron and 88% of the atoms' spin on one Nb and one Ti, it has 6 O at 1.97 to 2.09 Å, where Ti had 6 O at 1.89 to 2.06 Å.", "Where Nb has a partly filled d or f shell, its levels are less sure, since its structures and spins are r²SCAN's, and a hybrid too can misplace such a shell. At a charge of −1 the extra electrons spread widely from each of the search's usual starting structures that settled in PBEsol, whose conduction band lies too low. So four distorted starting structures were relaxed again at a k-point where that band lies 0.07 eV higher. None gave a settled structure with those electrons localised in the gap. A DX centre isn't ruled out."]}, "run_times": {"this_property": ["Our DFT code, r²SCAN single point (28 atoms, 36 k-points): 13 s on 4 vCPUs (AMD EPYC).", "Our DFT code, HSE06 single point (28 atoms, 32 k-points): 52 s on 16 vCPUs (AMD EPYC).", "Our DFT code, r²SCAN single point with band energies (28 atoms, 64 k-points, bands at 4 k-points): 22 s on 4 vCPUs (AMD EPYC).", "Our DFT code, r²SCAN DFPT Γ-point phonons, permittivity and Born charges with their ground state (28 atoms, 36 k-points, further k-points of its own for the field's response): 76 s on 16 vCPUs (AMD EPYC).", "pydefect, finite-size charge corrections, 9 runs: 2 to 4 s each on 4 vCPUs, summing to 25 s.", "Its runs, timed or not, include those on the perfect crystal, and the semilocal search for the defect's structures."]}}